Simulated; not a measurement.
{"formula": "Na2U2O7", "space_group": "C2/m", "property": "orbital make-up of the electronic states", "method": {"name": "r²SCAN, with Löwdin's projections of the states", "program": "our DFT code", "known_error": "In our tests on 61 crystals, our DFT code and VASP agreed within 0.05 eV on a centre and 1 point on a share nine times in ten, but another choice of orbitals often changes a share by 10 to 60% of itself, and typically moves a centre by 0.1 eV, or by 0.3 for an early metal's d and 0.7 for a metal's p."}, "notes": ["Our DFT code projects the states on free atoms' orbitals, made orthogonal by Löwdin's method, and our own script averages over energy, so counts and shares are approximate.", "A shell's centre is the mean energy of the middle 80% of its filled states, over all its element's atoms, and its marks are the means around their 10% and 90% points. Its count includes its share of the bonds, so a formally empty shell has one too.", "What a shell has below the lowest energy that is counted, as in the 2s bands of N, O and F, is left out, so its count can be short.", "Energies are from the valence-band top, and states are counted down to −12 eV. A shell may have gaps between its marks, so its centre is a mean and needn't be a level. Weight in a distant band can pull a mark far out, and the centre too.", "In reality the 5f states of U are much changed by spin–orbit coupling and by correlation, which are left out, so their figures are only a rough guide.", "The shares of the highest filled and the lowest empty state are means over any states that are degenerate with them. Those within 0.3 eV can differ, since a flatter band nearby can outweigh that state.", "The rest of the states lies in shells that aren't named, such as most elements' outer s, or in no orbital, as between the atoms. Most metals' empty p shells aren't projected on, so their neighbours' counts and shares take in part of that weight.", "The d shell of U is wide enough to take in part of the neighbours' states, so its weight in the filled states can be too high.", "The remaining notes are on the crystal's structure and ground state.", "Where empty 5f levels set the gap, that in r²SCAN can be far narrower than a hybrid functional's, and we haven't tested it against measurement.", "With spin–orbit coupling a gap in r²SCAN is usually too narrow, so it needn't be nearer the real one than the gap without."], "values": {"filled_shells": {"U 6d": {"electrons_per_atom": 1.7, "centre_eV": -3.49, "lower_mark_eV": -4.4, "upper_mark_eV": -2.3}, "U 5f": {"electrons_per_atom": 2.5, "centre_eV": -2.01, "lower_mark_eV": -3.3, "upper_mark_eV": -0.6}, "O 2p": {"electrons_per_atom": 4.5, "centre_eV": -2.45, "lower_mark_eV": -4.0, "upper_mark_eV": -0.8}}, "shares_within_0.3_eV_of_the_valence_band_top_percent": {"O 2p": 70, "U 5f": 20, "the rest": 10}, "shares_within_0.3_eV_of_the_conduction_band_bottom_percent": {"U 5f": 97, "O 2p": 2, "U 6d": 1, "the rest": 1}, "shares_of_the_highest_filled_state_percent": {"O 2p": 66, "U 5f": 23, "the rest": 11}, "shares_of_the_lowest_empty_state_percent": {"U 5f": 99}}, "structure": {"cell": {"a": 12.806, "b": 7.805, "c": 6.902, "beta": 111.62}, "sites": [["Na", "2a", 0, 0, 0], ["Na", "2b", 0, 0.5, 0], ["Na", "4h", 0, 0.2455, 0.5], ["U", "4e", 0.25, 0.25, 0], ["U", "4i", 0.2593, 0, 0.5426], ["O", "4i", 0.1053, 0, 0.4488], ["O", "4i", 0.289, 0, 0.8986], ["O", "4i", 0.4148, 0, 0.6321], ["O", "8j", 0.0953, 0.2099, 0.89], ["O", "8j", 0.2431, 0.2958, 0.6811]], "relaxed_in": "r²SCAN", "starting_structure": "a calculated one from the Materials Project"}, "ground_state": {"method": "r²SCAN", "program": "our DFT code", "energy_above_hull_meV_per_atom": 0, "magnetic_order": "none"}, "run_times": {"this_property": ["Our DFT code, r²SCAN single point with density of states (22 atoms, 4×4×4 k-mesh, 9×9×9 k-mesh for the density of states): 46 s on 16 vCPUs (AMD EPYC)."]}}